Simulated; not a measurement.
{"material": "amorphous Hf₈₆La₁₄ oxynitride with 6% N", "family": "amorphous high-κ oxides", "design": {"base": "Hf", "second": "La", "second_percent": 14, "third": null, "third_percent": 0, "fourth": null, "fourth_percent": 0, "nitrogen": 6}, "nominal_atomic_percent": {"Hf": 29.93, "La": 4.87, "N": 3.91, "O": 61.29}, "method": "One cell of this glass, which learned potentials quenched from the melt and DFT then relaxed. One cell's values scatter about the glass's. Springs kept the hot anions from pairing. So fast a quench leaves more disorder than a real glass has, and the composition may really crystallise or unmix. VASP then calculated the cells in r²SCAN+rVV10 at one k-point, without spin. A cell counts as relaxed if no force is over 0.15 eV/Å. A learned potential proposes how the ions follow a strain or a field, and directions in which it slides are pinned. That can leave one cell's modulus a fifth too high. The moduli are Voigt's averages, an upper bound. Neighbours are counted within 1.32 times the cation's usual distance to its three nearest anions, and their means are over the cations. The mean bond length averages each kind of bond's median. The formation energy is from the elements' crystals and molecules, whose runs had their own cutoff and k-meshes, with no correction. The electrons' responses are plain r²SCAN's. The spectrum is of independent electrons on a finer mesh, with the empty bands raised by HSE06's shift. Tauc's line is fitted where α is 30,000 to 200,000 per cm, and no gap is given where it ends well below the cells' lowest transitions. The index is at 633 nm, from ε∞ in a finite field, with that spectrum's dispersion.", "check_against_measurements": {"summary": "Against measurements on dense films and bulk glasses of oxides and oxynitrides, this method's mean error, and its root-mean-square error in a change, were: density 1% low and 5% (45 cases); Young's modulus 18% low and 21% (29 cases); index 1% high and 3% (34 cases); dielectric constant κ 3% low and 37% (76 cases); Tauc gap 13% low and 23% (31 cases, and 1 with no value). Over amorphous materials of all sorts, they were 1% high and 2% for 50 bond lengths, and 1% high and 13% for 53 coordination numbers. No formation energy or thermal conductivity was compared.", "properties": {"density": {"bar": "met", "least_change_taken_as_resolved": "12%"}, "Young's modulus": {"bar": "missed, with an error in a change of 21% (23% among films), against a bar of 11% and 64% for predicting no change", "least_change_taken_as_resolved": "26%"}, "refractive index": {"bar": "missed, with an error in a change of 4.1% among films, against a bar of 3.5% and 19% for predicting no change", "least_change_taken_as_resolved": "7%"}, "dielectric constant κ": {"bar": "missed, with an error in a change of 37% (45% among films), against a bar of 15% and 90% for predicting no change", "least_change_taken_as_resolved": "57%"}, "Tauc gap": {"bar": "missed, with an error in a change of 23%, against a bar of 9% and 39% for predicting no change", "least_change_taken_as_resolved": "26%"}, "mean bond length": {"bar": "missed, with an error in a change of 2.7% among films, against a bar of 2% and 22% for predicting no change", "least_change_taken_as_resolved": "4%"}, "mean coordination number": {"bar": "missed, with an error in a change of 13% (15% among films), against a bar of 10% and 69% for predicting no change", "least_change_taken_as_resolved": "17%"}}}, "atoms_in_the_cell": {"Hf": 30, "La": 6, "N": 4, "O": 63}, "density_g_per_cm3": 9.106, "youngs_modulus_gpa": 135.594, "mean_coordination": 6.583, "mean_bond_length_angstrom": 2.204, "formation_energy_ev_per_atom": -3.603, "static_dielectric_constant": 22.865, "refractive_index": 2.155, "tauc_gap_ev": 4.425, "bulk_modulus_gpa": 132.601, "shear_modulus_gpa": 50.992, "electronic_dielectric_constant": 4.484, "hse06_gap_between_levels_at_gamma_ev": 4.504, "failures": [], "structure_from_the_learned_potential": {"cubic_cell_side_angstrom": 11.0, "positions_angstrom": {"Hf": [[3.575, 2.958, 9.016], [7.46, 10.016, 7.762], [3.001, 5.532, 0.094], [6.827, 8.662, 4.702], [2.116, 3.501, 3.791], [4.995, 4.061, 2.609], [0.206, 4.342, 8.883], [1.402, 2.071, 6.551], [0.109, 5.739, 5.193], [10.313, 7.323, 10.694], [6.98, 5.672, 10.657], [0.286, 1.002, 9.568], [2.619, 5.855, 7.349], [4.18, 6.749, 4.63], [4.839, 7.488, 1.598], [5.217, 10.529, 10.017], [2.853, 9.991, 7.937], [8.58, 2.368, 8.501], [2.336, 1.935, 1.066], [10.103, 8.687, 2.913], [6.109, 2.433, 0.138], [1.891, 9.606, 0.465], [8.156, 3.345, 4.911], [9.399, 0.382, 5.398], [10.937, 4.667, 1.065], [7.313, 9.427, 0.824], [8.422, 6.15, 7.434], [5.458, 4.173, 5.965], [6.454, 0.791, 3.534], [1.753, 7.071, 2.716]], "La": [[9.83, 1.497, 1.779], [10.985, 8.433, 7.514], [8.14, 5.819, 2.68], [2.443, 10.69, 3.878], [4.881, 0.838, 6.389], [5.228, 7.564, 8.051]], "N": [[5.078, 10.005, 8.02], [4.549, 5.877, 6.551], [0.722, 5.79, 10.323], [3.733, 5.737, 2.232]], "O": [[0.645, 0.419, 0.492], [2.646, 7.875, 7.881], [3.441, 5.145, 9.14], [4.24, 3.496, 0.063], [7.238, 10.553, 5.458], [6.614, 4.48, 3.909], [9.71, 6.934, 6.156], [5.048, 8.302, 5.542], [8.897, 2.162, 6.368], [9.955, 10.501, 3.614], [0.843, 3.723, 5.412], [7.337, 3.373, 9.881], [1.991, 3.768, 7.805], [4.043, 4.372, 4.45], [9.478, 3.692, 2.055], [2.925, 1.255, 7.762], [4.876, 3.065, 7.458], [2.985, 0.087, 1.501], [1.003, 2.11, 2.639], [8.918, 5.761, 0.211], [2.245, 6.302, 5.257], [5.202, 9.273, 0.678], [6.451, 4.482, 1.174], [7.183, 0.975, 8.004], [7.322, 8.095, 6.781], [9.409, 4.83, 4.527], [4.753, 0.108, 4.114], [1.07, 9.107, 2.275], [0.945, 5.145, 3.203], [3.348, 8.184, 3.344], [2.034, 2.088, 10.054], [2.739, 1.963, 5.063], [0.512, 8.825, 10.204], [6.867, 6.118, 8.748], [9.311, 4.48, 8.259], [2.823, 10.155, 6.013], [4.881, 1.482, 9.802], [9.426, 7.363, 8.853], [10.849, 2.342, 8.082], [9.349, 10.136, 7.034], [5.893, 7.179, 3.397], [6.246, 2.286, 5.092], [7.103, 9.389, 9.676], [10.667, 3.239, 10.59], [7.379, 4.594, 6.441], [4.935, 6.443, 10.819], [10.77, 6.802, 1.708], [3.234, 10.036, 9.999], [0.59, 5.855, 7.318], [8.506, 7.854, 3.847], [8.479, 1.597, 3.824], [2.635, 7.584, 0.773], [9.273, 8.918, 1.01], [0.919, 10.587, 8.314], [9.31, 1.016, 9.785], [0.316, 0.708, 5.59], [6.949, 7.362, 0.991], [6.078, 2.186, 2.169], [0.322, 7.585, 4.175], [3.547, 2.651, 2.558], [6.788, 0.438, 0.313], [7.04, 9.934, 2.817], [1.868, 4.071, 1.018]]}}, "structure_relaxed_by_dft": {"cubic_cell_side_angstrom": 10.977, "positions_angstrom": {"Hf": [[3.574, 2.961, 8.999], [7.432, 10.004, 7.733], [2.99, 5.521, 0.089], [6.814, 8.64, 4.695], [2.102, 3.497, 3.776], [4.98, 4.027, 2.61], [0.226, 4.327, 8.885], [1.402, 2.072, 6.538], [0.098, 5.731, 5.182], [10.273, 7.32, 10.684], [6.962, 5.635, 10.637], [0.287, 0.988, 9.542], [2.615, 5.827, 7.303], [4.185, 6.721, 4.594], [4.834, 7.484, 1.588], [5.215, 10.521, 10.002], [2.844, 9.964, 7.924], [8.569, 2.379, 8.476], [2.308, 1.932, 1.056], [10.089, 8.662, 2.906], [6.103, 2.434, 0.143], [1.906, 9.574, 0.469], [8.154, 3.322, 4.877], [9.386, 0.374, 5.371], [10.901, 4.66, 1.089], [7.309, 9.402, 0.815], [8.4, 6.121, 7.418], [5.462, 4.157, 5.952], [6.432, 0.777, 3.526], [1.755, 7.058, 2.737]], "La": [[9.766, 1.497, 1.718], [10.958, 8.406, 7.509], [8.099, 5.817, 2.679], [2.398, 10.683, 3.867], [4.845, 0.836, 6.357], [5.224, 7.532, 8.044]], "N": [[5.066, 9.986, 8.003], [4.546, 5.865, 6.527], [0.729, 5.782, 10.33], [3.722, 5.725, 2.243]], "O": [[0.653, 0.421, 0.486], [2.627, 7.851, 7.852], [3.428, 5.149, 9.109], [4.233, 3.516, 0.056], [7.209, 10.535, 5.451], [6.596, 4.471, 3.919], [9.689, 6.924, 6.152], [5.041, 8.273, 5.525], [8.894, 2.152, 6.344], [9.966, 10.488, 3.589], [0.844, 3.723, 5.406], [7.316, 3.394, 9.857], [1.994, 3.759, 7.783], [4.033, 4.345, 4.443], [9.422, 3.685, 2.079], [2.909, 1.251, 7.762], [4.855, 3.054, 7.437], [2.985, 0.089, 1.489], [0.975, 2.112, 2.63], [8.901, 5.744, 0.234], [2.242, 6.273, 5.202], [5.193, 9.268, 0.684], [6.437, 4.457, 1.186], [7.166, 0.986, 7.995], [7.308, 8.06, 6.77], [9.384, 4.83, 4.523], [4.733, 0.088, 4.097], [1.078, 9.084, 2.272], [0.92, 5.134, 3.191], [3.36, 8.178, 3.322], [2.0, 2.129, 10.018], [2.739, 1.962, 5.05], [0.523, 8.8, 10.186], [6.863, 6.097, 8.737], [9.309, 4.468, 8.254], [2.82, 10.143, 5.998], [4.857, 1.488, 9.811], [9.407, 7.331, 8.844], [10.827, 2.341, 8.07], [9.324, 10.112, 7.007], [5.904, 7.161, 3.381], [6.234, 2.275, 5.064], [7.095, 9.381, 9.654], [10.627, 3.221, 10.601], [7.386, 4.557, 6.436], [4.935, 6.426, 10.792], [10.726, 6.8, 1.736], [3.233, 10.025, 9.974], [0.589, 5.831, 7.296], [8.504, 7.837, 3.849], [8.455, 1.575, 3.803], [2.65, 7.573, 0.767], [9.269, 8.912, 0.994], [0.906, 10.557, 8.284], [9.287, 1.025, 9.775], [0.324, 0.703, 5.573], [6.946, 7.35, 0.977], [6.049, 2.174, 2.166], [0.336, 7.594, 4.195], [3.522, 2.637, 2.544], [6.804, 0.451, 0.321], [7.043, 9.914, 2.805], [1.862, 4.066, 1.032]]}}, "run_times": ["melt and quench on the learned potential PET-MAD-S 1.6 (with VASP's single points, to correct its pressure), 6 runs (98 to 103 atoms): 3,872 to 12,545 s each on 4 vCPUs (AMD EPYC, Intel Xeon).", "r²SCAN+rVV10 relaxation in VASP, 6 runs (98 to 103 atoms): 424 to 1,937 s each on 16 vCPUs (AMD EPYC, Intel Xeon).", "r²SCAN response to a field in VASP, 4 runs (98 to 103 atoms): 2,346 to 3,292 s each on 16 vCPUs (AMD EPYC).", "r²SCAN+rVV10 force constants in VASP, 4 runs (98 to 103 atoms): 774 to 2,117 s each on 16 vCPUs (AMD EPYC, Intel Xeon).", "r²SCAN+rVV10 elastic constants in VASP, 6 runs (98 to 103 atoms): 1,191 to 3,426 s each on 16 vCPUs (AMD EPYC, Intel Xeon).", "HSE06 levels in VASP, 4 runs (98 to 103 atoms): 284 to 720 s each on 16 vCPUs (AMD EPYC, Intel Xeon).", "r²SCAN optical spectrum in VASP, 4 runs (98 to 103 atoms): 681 to 1,472 s each on 16 vCPUs (AMD EPYC, Intel Xeon)."]}